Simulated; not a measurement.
{"material": "amorphous Y₀.₆Al₀.₄O₁.₅ on InGaAs₂", "family": "amorphous insulators on silicon, germanium and other cubic channels", "design": {"channel": "InGaAs2", "host": "Y", "guest": "Al", "share": 0.4, "nitrogen": 0}, "what": "one periodic stack of amorphous Y₀.₆Al₀.₄O₁.₅ and InGaAs₂(001), with two interfaces", "formula": "Al24Ga24In24Y36As40O102", "method": "A stack is periodic, with two abrupt interfaces on InGaAs₂(001), and has no native oxide, interlayer, hydrogen or fixed charge. Both of the channel's faces end in Ga and In. The insulator has just enough extra anions to take the electrons of the faces' cut bonds. The channel is an unstrained, ordered cell of eight atoms, and not a random alloy. The insulator was melted and quenched between the faces by the learned potential PET-MAD, with every mass set to 25 u, under restraints that keep the channel whole, its back bonds free of anions, the anions apart and the film unpolarised. Then r²SCAN relaxed it for up to about eight steps at one k-point, with the channel's inner planes held, and lined up the two sides by the potentials at their atoms. The insulator's edges are medians over 6 cells of the glass alone, which PET-MAD quenched and r²SCAN relaxed. They are from PBE0 with 1/ε∞ of exact exchange, in one snapshot of PET-MAD's zero-point and 300 K vibrations. The channel's edges are HSE06's at r²SCAN's lattice, with the valence edge raised as spin–orbit coupling raises r²SCAN's. The code is our DFT code, but for the channel's lattice and spin–orbit shift and the glass's ε∞, which are VASP's.", "check_against_measurements": {"summary": "This method failed its check, against internal photoemission from one group on 12 channels and photoemission from seven groups on silicon. Between channels, a change in the insulator's conduction edge over the channel's valence edge was 0.68 eV off (root mean square), where 0.5 was allowed and predicting no change gives 0.70. A change of insulator was 0.69 eV off for electrons, against 0.64, and 0.87 for holes, against 0.92. Without silica, both were about twice as far off as predicting no change. Against internal photoemission, the conduction edges of insulators other than silica lay 0.5 eV too low on silicon, on average, and 0.5 eV too high on germanium. Barriers for holes were 0.7 eV too high on average, and Al₂O₃'s and HfO₂'s on silicon 0.9 to 2.3 eV too high. Nine of the alloy channels weren't compared, SiGe among them. The channel's gap, which the barrier for electrons subtracts, is unchecked, as are the density, the permittivity and the bonds.", "properties": {}}, "caveats": ["The potential feels no long-range field, and it sets where the ions near the interface end up, and so the interface's dipole. Melting eight pairs again in r²SCAN moved their mean barriers by up to 0.7 eV, and the standard errors leave that out.", "A stack has a gap if r²SCAN gives it over 0.3 eV at its one k-point. The others are averaged in, and the mean is unsound if they are the majority.", "By our own rule, a cell is partly crystallised if its cations' strongest Bragg peak is over half a perfect crystal's. Glassy ones have 0.15 to 0.4 of it, and some lie between.", "The hybrid's gaps of these glasses can miss those of real films by about 2 eV either way. Silica's is 9.9 eV against a measured 8.9 (Afanas'ev and Stesmans, 2000)."], "this_stack": {"electron_barrier_ev": 3.409, "hole_barrier_ev": 2.277, "r2scan_gap_at_one_k_point_ev": 1.557}, "mean_of_all_stacks": {"electron_barrier_ev": 2.941, "hole_barrier_ev": 2.744, "percent_with_a_gap": 100.0}, "partly_crystallised": false, "strongest_bragg_peak_of_the_cations": 0.155, "mean_atom_of_the_channel_faces": {"bonds_to_insulator_anions": 2.062, "bonds_to_insulator_cations": 0.375, "bonds_along_the_face": 0.0, "share_with_under_four_bonds": 0.062}, "largest_force_left_ev_angstrom": 0.06, "quench_ps": 14.1, "structure_from_learned_potential": {"lattice_angstrom": [[11.782, 0.0, 0.0], [0.0, 11.782, 0.0], [0.0, 0.0, 33.252]], "sites_fractional": [["Ga", 0.9781, 0.9885, 0.4342], ["In", 0.2765, 0.2796, 0.448], ["Ga", 0.0022, 0.5162, 0.4512], ["In", 0.2184, 0.7238, 0.4418], ["Ga", 0.4973, 0.0308, 0.4493], ["In", 0.7356, 0.2157, 0.4381], ["Ga", 0.4904, 0.484, 0.4477], ["In", 0.7669, 0.7751, 0.4305], ["As", 0.1043, 0.3718, 0.4053], ["As", 0.3861, 0.1391, 0.3997], ["As", 0.1154, 0.8726, 0.3973], ["As", 0.3877, 0.6256, 0.4024], ["As", 0.6119, 0.3693, 0.4012], ["As", 0.8799, 0.1215, 0.3913], ["As", 0.5939, 0.8794, 0.4025], ["As", 0.8897, 0.6206, 0.3987], ["Ga", 0.004, 0.2543, 0.354], ["In", 0.2539, 0.0046, 0.3555], ["Ga", 0.0004, 0.7495, 0.3528], ["In", 0.246, 0.4971, 0.3582], ["Ga", 0.5012, 0.2519, 0.3533], ["In", 0.7379, 0.9903, 0.3531], ["Ga", 0.4945, 0.747, 0.3551], ["In", 0.7472, 0.4962, 0.3555], ["As", 0.1151, 0.125, 0.31], ["As", 0.385, 0.375, 0.31], ["As", 0.1151, 0.625, 0.31], ["As", 0.385, 0.875, 0.31], ["As", 0.6151, 0.125, 0.31], ["As", 0.885, 0.375, 0.31], ["As", 0.6151, 0.625, 0.31], ["As", 0.885, 0.875, 0.31], ["Ga", 0.0, 0.0, 0.2657], ["In", 0.25, 0.25, 0.2657], ["Ga", 0.0, 0.5, 0.2657], ["In", 0.25, 0.75, 0.2657], ["Ga", 0.5, 0.0, 0.2657], ["In", 0.75, 0.25, 0.2657], ["Ga", 0.5, 0.5, 0.2657], ["In", 0.75, 0.75, 0.2657], ["As", 0.1151, 0.375, 0.2214], ["As", 0.385, 0.125, 0.2214], ["As", 0.1151, 0.875, 0.2214], ["As", 0.385, 0.625, 0.2214], ["As", 0.6151, 0.375, 0.2214], ["As", 0.885, 0.125, 0.2214], ["As", 0.6151, 0.875, 0.2214], ["As", 0.885, 0.625, 0.2214], ["Ga", 0.0, 0.25, 0.1772], ["In", 0.25, 0.0, 0.1772], ["Ga", 0.0, 0.75, 0.1772], ["In", 0.25, 0.5, 0.1772], ["Ga", 0.5, 0.25, 0.1772], ["In", 0.75, 0.0, 0.1772], ["Ga", 0.5, 0.75, 0.1772], ["In", 0.75, 0.5, 0.1772], ["As", 0.1151, 0.125, 0.1329], ["As", 0.385, 0.375, 0.1329], ["As", 0.1151, 0.625, 0.1329], ["As", 0.385, 0.875, 0.1329], ["As", 0.6151, 0.125, 0.1329], ["As", 0.885, 0.375, 0.1329], ["As", 0.6151, 0.625, 0.1329], ["As", 0.885, 0.875, 0.1329], ["Ga", 0.9948, 0.0024, 0.0876], ["In", 0.2502, 0.249, 0.09], ["Ga", 0.9902, 0.5074, 0.0904], ["In", 0.2542, 0.7464, 0.0882], ["Ga", 0.5092, 0.9955, 0.0895], ["In", 0.755, 0.247, 0.0864], ["Ga", 0.5055, 0.5014, 0.0858], ["In", 0.7418, 0.7588, 0.0853], ["As", 0.0948, 0.3613, 0.0504], ["As", 0.4019, 0.1369, 0.0475], ["As", 0.1178, 0.8763, 0.0469], ["As", 0.3833, 0.6223, 0.0374], ["As", 0.6352, 0.389, 0.0396], ["As", 0.8759, 0.1158, 0.037], ["As", 0.5925, 0.87, 0.0397], ["As", 0.8935, 0.6398, 0.045], ["Ga", 0.9866, 0.2575, 0.9975], ["In", 0.2777, 0.9921, 0.0125], ["Ga", 0.0283, 0.7557, 0.9941], ["In", 0.2121, 0.5009, 0.0118], ["Ga", 0.5201, 0.2568, 0.0019], ["In", 0.7034, 0.0113, 0.9943], ["Ga", 0.4291, 0.7259, 0.9723], ["In", 0.8026, 0.4964, 0.9962], ["O", 0.289, 0.4993, 0.7377], ["O", 0.9928, 0.0122, 0.7994], ["O", 0.5416, 0.8038, 0.5376], ["O", 0.2488, 0.9336, 0.7333], ["O", 0.6305, 0.0933, 0.4677], ["O", 0.1395, 0.7784, 0.9509], ["Y", 0.5032, 0.8077, 0.7687], ["O", 0.9012, 0.3428, 0.5667], ["O", 0.5885, 0.9554, 0.7956], ["O", 0.4077, 0.2208, 0.5128], ["O", 0.2052, 0.8242, 0.5798], ["Al", 0.481, 0.1994, 0.9271], ["Al", 0.2266, 0.8407, 0.7757], ["O", 0.6804, 0.2159, 0.8198], ["O", 0.9874, 0.0504, 0.4848], ["Al", 0.2313, 0.8832, 0.9385], ["Y", 0.8729, 0.1434, 0.6968], ["Al", 0.1303, 0.7605, 0.5382], ["Y", 0.5515, 0.5237, 0.7575], ["Al", 0.9556, 0.7318, 0.6356], ["Y", 0.0976, 0.5756, 0.7587], ["O", 0.5668, 0.5342, 0.8927], ["Al", 0.9294, 0.2215, 0.5963], ["Y", 0.0943, 0.9487, 0.8491], ["O", 0.1316, 0.5881, 0.469], ["Y", 0.9767, 0.5084, 0.5546], ["O", 0.5867, 0.516, 0.4895], ["Al", 0.8963, 0.9369, 0.9312], ["O", 0.9018, 0.4923, 0.493], ["Y", 0.3136, 0.6995, 0.8566], ["Al", 0.5739, 0.8855, 0.5803], ["O", 0.089, 0.6065, 0.9839], ["Y", 0.4001, 0.4627, 0.9138], ["O", 0.8116, 0.0448, 0.855], ["O", 0.8892, 0.3504, 0.9698], ["O", 0.3411, 0.5198, 0.8578], ["O", 0.6306, 0.3877, 0.6346], ["Al", 0.3151, 0.6382, 0.7058], ["O", 0.947, 0.8689, 0.8867], ["O", 0.5528, 0.7546, 0.9403], ["Y", 0.7969, 0.6469, 0.8079], ["O", 0.4403, 0.8911, 0.6055], ["O", 0.38, 0.1018, 0.91], ["O", 0.8314, 0.8309, 0.7878], ["O", 0.7256, 0.7266, 0.874], ["O", 0.3096, 0.5266, 0.6607], ["O", 0.0914, 0.6989, 0.6522], ["Y", 0.1438, 0.8545, 0.6883], ["Y", 0.2998, 0.3843, 0.8133], ["O", 0.6928, 0.2313, 0.6906], ["O", 0.9225, 0.5873, 0.8536], ["O", 0.227, 0.7883, 0.4989], ["O", 0.8153, 0.2463, 0.4935], ["Al", 0.0965, 0.1081, 0.9337], ["Y", 0.8409, 0.1313, 0.7982], ["O", 0.5917, 0.8716, 0.7102], ["O", 0.913, 0.6007, 0.7607], ["O", 0.5335, 0.6178, 0.6207], ["O", 0.0351, 0.4228, 0.7285], ["Y", 0.7213, 0.1458, 0.8962], ["O", 0.2593, 0.3135, 0.8905], ["O", 0.447, 0.2428, 0.6005], ["O", 0.1276, 0.6307, 0.8897], ["O", 0.912, 0.259, 0.7564], ["O", 0.019, 0.1379, 0.5648], ["O", 0.5871, 0.1482, 0.9637], ["O", 0.4514, 0.1162, 0.7566], ["O", 0.3354, 0.6479, 0.9346], ["O", 0.1168, 0.3932, 0.5285], ["Al", 0.4731, 0.2949, 0.5506], ["O", 0.0744, 0.1593, 0.714], ["Y", 0.2556, 0.5082, 0.5199], ["Al", 0.8817, 0.4043, 0.9183], ["O", 0.4351, 0.3122, 0.9589], ["Y", 0.7926, 0.8593, 0.7141], ["Al", 0.6205, 0.3634, 0.6867], ["O", 0.1873, 0.014, 0.9584], ["O", 0.0266, 0.4142, 0.8977], ["O", 0.4697, 0.3855, 0.6941], ["O", 0.6241, 0.2781, 0.5488], ["O", 0.979, 0.8817, 0.6225], ["O", 0.2838, 0.0371, 0.5582], ["Y", 0.5351, 0.6146, 0.5464], ["Y", 0.4572, 0.4455, 0.6248], ["O", 0.1471, 0.1057, 0.8839], ["O", 0.7891, 0.3248, 0.8894], ["O", 0.7775, 0.0519, 0.7449], ["O", 0.1255, 0.6204, 0.5567], ["Al", 0.1486, 0.3578, 0.9227], ["O", 0.2411, 0.9652, 0.8098], ["O", 0.2745, 0.8712, 0.8891], ["O", 0.3392, 0.1874, 0.8285], ["Al", 0.9729, 0.8787, 0.7761], ["O", 0.752, 0.9809, 0.9361], ["Y", 0.5201, 0.1255, 0.8197], ["Y", 0.1067, 0.9849, 0.5861], ["Y", 0.639, 0.388, 0.8468], ["O", 0.2423, 0.2894, 0.6762], ["O", 0.4873, 0.4034, 0.8018], ["O", 0.3942, 0.9927, 0.4885], ["Al", 0.0628, 0.2839, 0.7451], ["O", 0.9968, 0.2191, 0.6437], ["Al", 0.1792, 0.6298, 0.9394], ["Y", 0.7358, 0.412, 0.5201], ["O", 0.3612, 0.8749, 0.9681], ["O", 0.8104, 0.9632, 0.54], ["O", 0.5458, 0.2598, 0.8856], ["O", 0.1015, 0.2462, 0.9554], ["O", 0.7292, 0.4736, 0.7964], ["Al", 0.5884, 0.6818, 0.8934], ["O", 0.8316, 0.5389, 0.936], ["O", 0.5839, 0.0191, 0.875], ["O", 0.6194, 0.6798, 0.7846], ["Y", 0.2387, 0.6646, 0.6143], ["Y", 0.5008, 0.7783, 0.6601], ["Al", 0.3144, 0.4055, 0.6967], ["Y", 0.36, 0.8544, 0.5394], ["Y", 0.63, 0.1936, 0.6213], ["Y", 0.8929, 0.6964, 0.9054], ["O", 0.1961, 0.17, 0.4883], ["Al", 0.1342, 0.1891, 0.6663], ["O", 0.02, 0.8561, 0.5358], ["O", 0.9089, 0.8125, 0.9634], ["O", 0.3525, 0.6533, 0.5538], ["O", 0.3164, 0.7566, 0.6649], ["O", 0.9814, 0.8789, 0.7231], ["O", 0.6869, 0.4723, 0.7126], ["O", 0.1996, 0.7134, 0.7307], ["O", 0.5189, 0.0851, 0.6592], ["Y", 0.8461, 0.4383, 0.7455], ["Y", 0.8052, 0.9459, 0.6088], ["O", 0.089, 0.8004, 0.7972], ["Y", 0.7093, 0.901, 0.8413], ["O", 0.1829, 0.2724, 0.7753], ["O", 0.4602, 0.6655, 0.7184], ["Y", 0.7288, 0.6143, 0.6226], ["O", 0.6672, 0.8105, 0.6121], ["O", 0.8299, 0.7329, 0.666], ["Y", 0.0231, 0.2337, 0.5102], ["Al", 0.2819, 0.1683, 0.8763], ["O", 0.22, 0.4695, 0.9474], ["Y", 0.3764, 0.0726, 0.6194], ["O", 0.1323, 0.4955, 0.8169], ["O", 0.4918, 0.7689, 0.8647], ["O", 0.7079, 0.5479, 0.5623], ["O", 0.4294, 0.439, 0.5576], ["Y", 0.4624, 0.9153, 0.9053], ["Al", 0.9213, 0.9311, 0.5086], ["Al", 0.0569, 0.5275, 0.8602], ["O", 0.9592, 0.0677, 0.9387], ["O", 0.3521, 0.4311, 0.4674], ["O", 0.337, 0.7545, 0.7951], ["O", 0.8804, 0.8755, 0.4604], ["Al", 0.315, 0.1067, 0.5125], ["O", 0.6109, 0.0301, 0.5781], ["O", 0.1929, 0.062, 0.6424], ["Y", 0.7075, 0.1132, 0.5287], ["Y", 0.2668, 0.1015, 0.767], ["Y", 0.593, 0.0653, 0.7185], ["O", 0.9074, 0.6294, 0.6006], ["O", 0.7866, 0.9994, 0.6699], ["O", 0.8019, 0.1437, 0.6002]]}, "structure_after_r2scan": {"lattice_angstrom": [[11.782, 0.0, 0.0], [0.0, 11.782, 0.0], [0.0, 0.0, 33.252]], "sites_fractional": [["Ga", 0.9785, 0.9896, 0.4335], ["In", 0.28, 0.2786, 0.4502], ["Ga", 0.0031, 0.514, 0.4507], ["In", 0.2181, 0.7217, 0.4419], ["Ga", 0.4988, 0.0303, 0.4499], ["In", 0.7371, 0.2139, 0.4386], ["Ga", 0.4921, 0.4832, 0.4479], ["In", 0.7669, 0.7738, 0.4318], ["As", 0.1064, 0.3686, 0.4057], ["As", 0.387, 0.1395, 0.4002], ["As", 0.1159, 0.8718, 0.3973], ["As", 0.3885, 0.6259, 0.4024], ["As", 0.6126, 0.3673, 0.4014], ["As", 0.8804, 0.1222, 0.3906], ["As", 0.5941, 0.8774, 0.4028], ["As", 0.8907, 0.6221, 0.3984], ["Ga", 0.0051, 0.2549, 0.354], ["In", 0.2545, 0.0049, 0.3561], ["Ga", 0.0007, 0.7505, 0.3528], ["In", 0.2461, 0.4961, 0.3589], ["Ga", 0.5011, 0.2513, 0.3535], ["In", 0.7376, 0.9894, 0.3536], ["Ga", 0.4949, 0.7467, 0.3549], ["In", 0.7474, 0.4965, 0.356], ["As", 0.1151, 0.125, 0.31], ["As", 0.385, 0.375, 0.31], ["As", 0.1151, 0.625, 0.31], ["As", 0.385, 0.875, 0.31], ["As", 0.6151, 0.125, 0.31], ["As", 0.885, 0.375, 0.31], ["As", 0.6151, 0.625, 0.31], ["As", 0.885, 0.875, 0.31], ["Ga", 0.0, 0.0, 0.2657], ["In", 0.25, 0.25, 0.2657], ["Ga", 0.0, 0.5, 0.2657], ["In", 0.25, 0.75, 0.2657], ["Ga", 0.5, 0.0, 0.2657], ["In", 0.75, 0.25, 0.2657], ["Ga", 0.5, 0.5, 0.2657], ["In", 0.75, 0.75, 0.2657], ["As", 0.1151, 0.375, 0.2214], ["As", 0.385, 0.125, 0.2214], ["As", 0.1151, 0.875, 0.2214], ["As", 0.385, 0.625, 0.2214], ["As", 0.6151, 0.375, 0.2214], ["As", 0.885, 0.125, 0.2214], ["As", 0.6151, 0.875, 0.2214], ["As", 0.885, 0.625, 0.2214], ["Ga", 0.0, 0.25, 0.1772], ["In", 0.25, 0.0, 0.1772], ["Ga", 0.0, 0.75, 0.1772], ["In", 0.25, 0.5, 0.1772], ["Ga", 0.5, 0.25, 0.1772], ["In", 0.75, 0.0, 0.1772], ["Ga", 0.5, 0.75, 0.1772], ["In", 0.75, 0.5, 0.1772], ["As", 0.1151, 0.125, 0.1329], ["As", 0.385, 0.375, 0.1329], ["As", 0.1151, 0.625, 0.1329], ["As", 0.385, 0.875, 0.1329], ["As", 0.6151, 0.125, 0.1329], ["As", 0.885, 0.375, 0.1329], ["As", 0.6151, 0.625, 0.1329], ["As", 0.885, 0.875, 0.1329], ["Ga", 0.9961, 0.0015, 0.0875], ["In", 0.2511, 0.2481, 0.0897], ["Ga", 0.992, 0.5053, 0.0899], ["In", 0.2554, 0.745, 0.0879], ["Ga", 0.5096, 0.9946, 0.089], ["In", 0.7558, 0.2463, 0.086], ["Ga", 0.5066, 0.4997, 0.0857], ["In", 0.7423, 0.758, 0.085], ["As", 0.094, 0.3575, 0.0499], ["As", 0.4038, 0.1371, 0.0474], ["As", 0.1194, 0.876, 0.0467], ["As", 0.3852, 0.62, 0.0373], ["As", 0.6379, 0.39, 0.0392], ["As", 0.8762, 0.1127, 0.037], ["As", 0.5921, 0.8671, 0.0393], ["As", 0.896, 0.6396, 0.0452], ["Ga", 0.9874, 0.2524, 0.9963], ["In", 0.2819, 0.99, 0.0123], ["Ga", 0.0326, 0.7532, 0.9938], ["In", 0.214, 0.4967, 0.0115], ["Ga", 0.5226, 0.2558, 0.0019], ["In", 0.7025, 0.0106, 0.9936], ["Ga", 0.4321, 0.724, 0.9719], ["In", 0.808, 0.4952, 0.9955], ["O", 0.2914, 0.4944, 0.7378], ["O", 0.9962, 0.0092, 0.7993], ["O", 0.543, 0.8012, 0.5378], ["O", 0.2538, 0.9296, 0.7335], ["O", 0.6322, 0.0921, 0.468], ["O", 0.1459, 0.7747, 0.9519], ["Y", 0.5052, 0.8037, 0.7675], ["O", 0.9039, 0.3412, 0.5663], ["O", 0.5875, 0.9545, 0.7937], ["O", 0.4063, 0.2213, 0.5115], ["O", 0.2064, 0.8225, 0.5799], ["Al", 0.4828, 0.1981, 0.9272], ["Al", 0.23, 0.8368, 0.7758], ["O", 0.6845, 0.2107, 0.8214], ["O", 0.9865, 0.0526, 0.4838], ["Al", 0.2349, 0.8806, 0.9383], ["Y", 0.8747, 0.1405, 0.6969], ["Al", 0.1321, 0.7589, 0.5383], ["Y", 0.5582, 0.5206, 0.7583], ["Al", 0.9585, 0.7316, 0.6349], ["Y", 0.1001, 0.5703, 0.7582], ["O", 0.5709, 0.533, 0.8924], ["Al", 0.9302, 0.2192, 0.5959], ["Y", 0.0989, 0.9457, 0.8489], ["O", 0.132, 0.5858, 0.4685], ["Y", 0.9776, 0.5077, 0.5541], ["O", 0.5878, 0.5142, 0.4897], ["Al", 0.9004, 0.9364, 0.9321], ["O", 0.9031, 0.4898, 0.4925], ["Y", 0.3188, 0.6969, 0.8566], ["Al", 0.5753, 0.8833, 0.5803], ["O", 0.0912, 0.6031, 0.984], ["Y", 0.4045, 0.4601, 0.913], ["O", 0.8121, 0.0359, 0.8545], ["O", 0.8915, 0.3482, 0.9695], ["O", 0.3433, 0.5171, 0.8575], ["O", 0.6311, 0.3813, 0.6348], ["Al", 0.3185, 0.6332, 0.7062], ["O", 0.9576, 0.8689, 0.8885], ["O", 0.5562, 0.7525, 0.94], ["Y", 0.8012, 0.6442, 0.8079], ["O", 0.442, 0.8885, 0.6057], ["O", 0.3827, 0.0999, 0.9097], ["O", 0.8348, 0.8279, 0.7878], ["O", 0.7309, 0.7253, 0.874], ["O", 0.3125, 0.5226, 0.661], ["O", 0.0938, 0.6983, 0.6519], ["Y", 0.1475, 0.8514, 0.6885], ["Y", 0.3032, 0.3827, 0.8121], ["O", 0.6941, 0.2265, 0.691], ["O", 0.926, 0.5841, 0.8537], ["O", 0.2312, 0.7814, 0.4993], ["O", 0.8171, 0.2454, 0.4935], ["Al", 0.1003, 0.1058, 0.9338], ["Y", 0.8439, 0.125, 0.7983], ["O", 0.595, 0.8674, 0.7097], ["O", 0.916, 0.5957, 0.7607], ["O", 0.5364, 0.6147, 0.6207], ["O", 0.0371, 0.418, 0.728], ["Y", 0.7232, 0.1423, 0.8942], ["O", 0.2631, 0.3109, 0.8907], ["O", 0.4485, 0.2379, 0.5994], ["O", 0.1298, 0.6283, 0.89], ["O", 0.9148, 0.2548, 0.7569], ["O", 0.0196, 0.1359, 0.5644], ["O", 0.5875, 0.1455, 0.9643], ["O", 0.4538, 0.1167, 0.7562], ["O", 0.3395, 0.6448, 0.9344], ["O", 0.1192, 0.393, 0.5277], ["Al", 0.4736, 0.2929, 0.5499], ["O", 0.075, 0.1558, 0.7135], ["Y", 0.257, 0.5095, 0.52], ["Al", 0.8857, 0.402, 0.9178], ["O", 0.4377, 0.3112, 0.9592], ["Y", 0.7957, 0.8567, 0.7139], ["Al", 0.6219, 0.3586, 0.6869], ["O", 0.1908, 0.0111, 0.9583], ["O", 0.0306, 0.4108, 0.8975], ["O", 0.4713, 0.3803, 0.6939], ["O", 0.6241, 0.2759, 0.5475], ["O", 0.98, 0.8806, 0.6214], ["O", 0.2859, 0.0355, 0.5585], ["Y", 0.5364, 0.6122, 0.5468], ["Y", 0.4597, 0.442, 0.625], ["O", 0.1494, 0.1039, 0.8837], ["O", 0.7928, 0.3219, 0.8893], ["O", 0.7796, 0.047, 0.7448], ["O", 0.1269, 0.6187, 0.5566], ["Al", 0.1525, 0.3553, 0.9227], ["O", 0.2457, 0.9622, 0.8097], ["O", 0.2789, 0.8677, 0.889], ["O", 0.3412, 0.1857, 0.8281], ["Al", 0.976, 0.8755, 0.7761], ["O", 0.7556, 0.9809, 0.936], ["Y", 0.5215, 0.1247, 0.819], ["Y", 0.1085, 0.9834, 0.5859], ["Y", 0.6431, 0.3853, 0.8471], ["O", 0.2437, 0.2853, 0.6754], ["O", 0.4919, 0.4003, 0.8021], ["O", 0.3959, 0.9912, 0.4889], ["Al", 0.065, 0.2795, 0.7448], ["O", 0.9971, 0.2153, 0.6433], ["Al", 0.183, 0.6265, 0.9395], ["Y", 0.7362, 0.4102, 0.5198], ["O", 0.3645, 0.8728, 0.9683], ["O", 0.8136, 0.9614, 0.5397], ["O", 0.5476, 0.2593, 0.8859], ["O", 0.1057, 0.2441, 0.9554], ["O", 0.7307, 0.4716, 0.7962], ["Al", 0.594, 0.6804, 0.8932], ["O", 0.8376, 0.5375, 0.9355], ["O", 0.5848, 0.0166, 0.8738], ["O", 0.6238, 0.6797, 0.785], ["Y", 0.2421, 0.6628, 0.6144], ["Y", 0.5036, 0.775, 0.6599], ["Al", 0.3166, 0.4004, 0.6966], ["Y", 0.3619, 0.8521, 0.5399], ["Y", 0.63, 0.1897, 0.6214], ["Y", 0.8998, 0.696, 0.9049], ["O", 0.1963, 0.1672, 0.4888], ["Al", 0.1345, 0.186, 0.6659], ["O", 0.025, 0.8573, 0.5343], ["O", 0.9122, 0.8106, 0.9638], ["O", 0.3548, 0.6517, 0.5555], ["O", 0.32, 0.7518, 0.6655], ["O", 0.9849, 0.8759, 0.7231], ["O", 0.6892, 0.4667, 0.7129], ["O", 0.2033, 0.7093, 0.7312], ["O", 0.5194, 0.0817, 0.6594], ["Y", 0.8486, 0.4333, 0.7457], ["Y", 0.8068, 0.9451, 0.6082], ["O", 0.0924, 0.7981, 0.7975], ["Y", 0.7046, 0.8957, 0.8396], ["O", 0.1863, 0.2691, 0.7744], ["O", 0.4637, 0.6609, 0.7189], ["Y", 0.7323, 0.6169, 0.6216], ["O", 0.6695, 0.8087, 0.6118], ["O", 0.8332, 0.7309, 0.6656], ["Y", 0.0238, 0.2338, 0.5102], ["Al", 0.2845, 0.1666, 0.8761], ["O", 0.223, 0.4673, 0.9475], ["Y", 0.3766, 0.0705, 0.62], ["O", 0.1355, 0.4928, 0.8167], ["O", 0.4984, 0.7684, 0.8643], ["O", 0.7108, 0.5466, 0.5618], ["O", 0.4308, 0.4367, 0.5578], ["Y", 0.4657, 0.9136, 0.905], ["Al", 0.9242, 0.932, 0.5079], ["Al", 0.0606, 0.525, 0.8601], ["O", 0.9631, 0.0669, 0.941], ["O", 0.3533, 0.433, 0.4674], ["O", 0.3407, 0.7516, 0.7954], ["O", 0.8832, 0.876, 0.4596], ["Al", 0.3157, 0.1047, 0.5127], ["O", 0.6136, 0.027, 0.5781], ["O", 0.1926, 0.0582, 0.6425], ["Y", 0.7106, 0.1116, 0.5292], ["Y", 0.2707, 0.0985, 0.7667], ["Y", 0.5951, 0.0612, 0.7187], ["O", 0.9101, 0.6304, 0.5996], ["O", 0.7902, 0.997, 0.6695], ["O", 0.802, 0.143, 0.5991]]}, "definitions": "The barrier for holes is the channel's valence edge less the insulator's, and that for electrons is the insulator's conduction edge less the channel's. By our own rule, the glass's valence edge passes over one filled level for every 20 anions, which in oxides usually puts it 0.2 to 0.7 eV under the highest, and with nitrogen can put it further. Its conduction edge passes over up to as many empty levels that are spread over fewer than ten atoms.", "run_times": ["r²SCAN and HSE06 on the channel's crystal in our DFT code (8 atoms): 279 s on 16 vCPUs (AMD EPYC).", "melt, quench and vibrations of the glass with PET-MAD, 6 runs (105 atoms): 1,989 to 2,184 s each on 4 vCPUs (AMD EPYC).", "r²SCAN relaxation of the glass in our DFT code, 6 runs (105 atoms): 94 to 702 s each on 16 vCPUs (AMD EPYC, Intel Xeon).", "levels of the glass in our DFT code, once with HSE06 and twice with dielectric-dependent PBE0, 6 runs (105 atoms): 182 to 399 s each on 16 vCPUs (AMD EPYC, Intel Xeon).", "melt and quench of the insulator on the channel with PET-MAD, 10 runs (250 atoms): 580 to 1,477 s each on 16 vCPUs (AMD EPYC, Intel Xeon).", "r²SCAN relaxation of the stack in our DFT code, 10 runs (250 atoms): 244 to 751 s each on 16 vCPUs (AMD EPYC, Intel Xeon)."]}